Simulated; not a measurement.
{"formula": "TaWCrMn", "space_group": "F-43m", "property": "orbital make-up of the electronic states", "method": {"name": "r²SCAN, with Löwdin's projections of the states", "program": "our DFT code", "known_error": "In our tests on 61 crystals, our DFT code and VASP agreed within 0.05 eV on a centre and 1 point on a share nine times in ten, but another choice of orbitals often changes a share by 10 to 60% of itself, and typically moves a centre by 0.1 eV, or by 0.3 for an early metal's d and 0.7 for a metal's p."}, "notes": ["Our DFT code projects the states on free atoms' orbitals, made orthogonal by Löwdin's method, and our own script averages over energy, so counts and shares are approximate.", "A shell's centre is the mean energy of the middle 80% of its filled states, over all its element's atoms, and its marks are the means around their 10% and 90% points. Its count includes its share of the bonds, so a formally empty shell has one too.", "Energies are from the Fermi level, and states are counted down to −12 eV, or −17 for Ta 5d, W 5d and Cr 3d. A shell may have gaps between its marks, so its centre is a mean and needn't be a level. Weight in a distant band can pull a mark far out, and the centre too.", "Densities of states are of both spins, and are converged to about 5%, except beside narrow peaks and in dips. Those at the Fermi level are averaged over about 0.1 eV, so beside a steep edge they take in its tail.", "The rest of the states lies in shells that aren't named, such as most elements' outer s, or in no orbital, as between the atoms. Most metals' empty p shells aren't projected on, so their neighbours' counts and shares take in part of that weight.", "These states are calculated without spin–orbit coupling, which would split Ta 5d and W 5d.", "The remaining notes are on the crystal's structure and ground state.", "r²SCAN puts the magnetic metals Cr, Fe and Co too low in energy beside many of their compounds, so one that has been made can seem unstable, most of all where that element is among its competing phases."], "structure": {"cell": {"a": 6.052}, "sites": [["Ta", "4a", 0, 0, 0], ["W", "4b", 0.5, 0.5, 0.5], ["Cr", "4c", 0.25, 0.25, 0.25], ["Mn", "4d", 0.75, 0.75, 0.75]], "relaxed_in": "r²SCAN", "starting_structure": "a calculated one from the Alexandria database"}, "values": {"filled_shells": {"Ta 5d": {"electrons_per_atom": 4.0, "centre_eV": -2.94, "lower_mark_eV": -4.9, "upper_mark_eV": -1.2}, "W 5d": {"electrons_per_atom": 4.9, "centre_eV": -3.1, "lower_mark_eV": -4.8, "upper_mark_eV": -1.4}, "Cr 3d": {"electrons_per_atom": 5.3, "centre_eV": -2.01, "lower_mark_eV": -4.3, "upper_mark_eV": -0.7}, "Mn 3d": {"electrons_per_atom": 5.9, "centre_eV": -2.21, "lower_mark_eV": -4.1, "upper_mark_eV": -0.8}}, "states_at_the_fermi_level_per_eV_per_atom": 0.3, "mean_states_per_eV_per_atom_in_ranges_from_the_fermi_level": {"−1.5 to 0 eV": 0.94, "−0.3 to 0 eV": 0.21, "0 to 0.3 eV": 0.34, "0 to 1.5 eV": 1.09}, "shares_at_the_fermi_level_percent": {"Cr 3d": 33, "Mn 3d": 19, "Ta 5d": 13, "W 5d": 10, "the rest": 25}, "states_at_the_fermi_level_per_eV_per_atom_of_its_element": {"Ta 5d": 0.16, "W 5d": 0.12, "Cr 3d": 0.4, "Mn 3d": 0.23}}, "ground_state": {"method": "r²SCAN", "program": "our DFT code", "energy_above_hull_meV_per_atom": 129, "magnetic_order": "none"}, "notes_on_the_results": {"notes": ["Within 1.5 eV of the Fermi level the density of states, per eV and atom and averaged over about 0.1 eV, is highest (2.42) at +1.20 eV. Within 1.5 eV of the Fermi level it is lowest (0.16) at −0.15 eV.", "The remaining notes are on the crystal's structure and ground state.", "Spin–orbit coupling takes the ground state's density of states at the Fermi level from 0.30 to 0.16 per eV per atom."]}, "run_times": {"this_property": ["Our DFT code, r²SCAN single point with density of states (4 atoms, 10×10×10 k-mesh, 19×19×19 k-mesh for the density of states): 17 s on 4 vCPUs (AMD EPYC)."]}}